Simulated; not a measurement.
{"formula": "InGaP2", "space_group": "R3m", "property": "infrared spectrum", "method": {"name": "r²SCAN, from the harmonic vibrations at Γ and the Born charges", "program": "dft", "known_error": "In our tests of r²SCAN on 200 measured infrared and Raman lines of 41 crystals, half of the frequencies were within 1.6% and nine in ten within 7%, soft ones worst, but no intensity was compared with a measurement."}, "notes": ["By symmetry, the optical modes are 3A1 + 3E, seen in both Raman and infrared spectra.", "Only a few kinds of bond are examined in naming a mode's motion, so it may also stretch others.", "The lines are at their harmonic, transverse frequencies. Stability away from Γ wasn't calculated. Intensities are areas, averaged over directions and for a mole of the formula as it's written. A relative one has the largest as 100. Brackets give the direction of the field that is absorbed. Only the main shares of the kinetic energy are given."], "caution": "The crystal's structure or ground state is in some doubt; see the notes after the results.", "structure": {"cell": {"a": 4.014, "c": 19.761}, "sites": [["In", "3a", 0, 0, 0], ["Ga", "3a", 0, 0, 0.4997], ["P", "3a", 0, 0, 0.1293], ["P", "3a", 0, 0, 0.6187]], "relaxed_in": "r²SCAN", "starting_structure": "a calculated one from the Materials Project"}, "values": {"infrared_active_lines": 6, "strongest_line_cm-1": 313, "its_intensity_km_per_mol": 646, "total_intensity_km_per_mol": 1471, "highest_polar_longitudinal_frequency_cm-1": 380, "lines": [{"frequency_cm-1": 67, "symmetry": "E (⊥ c)", "relative_intensity": 0, "raman_active": true, "kinetic_energy": "Ga 43%, In 35%, P 22%"}, {"frequency_cm-1": 199, "symmetry": "A1 (∥ c)", "relative_intensity": 1, "raman_active": true, "kinetic_energy": "Ga 49%, In 46%"}, {"frequency_cm-1": 313, "symmetry": "E (⊥ c)", "relative_intensity": 100, "raman_active": true, "kinetic_energy": "P 71%, Ga 29%", "motion": "stretches Ga–P"}, {"frequency_cm-1": 328, "symmetry": "E (⊥ c)", "relative_intensity": 52, "raman_active": true, "kinetic_energy": "P 82%, In 18%", "motion": "stretches In–P"}, {"frequency_cm-1": 328, "symmetry": "A1 (∥ c)", "relative_intensity": 53, "raman_active": true, "kinetic_energy": "P 78%", "motion": "stretches In–P"}, {"frequency_cm-1": 358, "symmetry": "A1 (∥ c)", "relative_intensity": 21, "raman_active": true, "kinetic_energy": "P 92%", "motion": "stretches Ga–P"}]}, "measured": ["Measured on Ga0.5In0.5P (R3m): zone-centre LO phonon 380 cm⁻¹ (film, GaP-like LO mode, spontaneously ordered alloy, approximate, Raman scattering).", "Measured on Ga0.5In0.5P (R3m): zone-centre LO phonon 360 cm⁻¹ (film, InP-like LO mode, spontaneously ordered alloy, approximate, Raman scattering)."], "ground_state": {"method": "r²SCAN", "program": "dft", "energy_above_hull_meV_per_atom": 42, "magnetic_order": "none"}, "notes_on_the_results": {"notes": ["The Born charges, as means over directions and each element's atoms, are 2.45 for In, 2.33 for Ga and −2.39 for P.", "The remaining notes are on the crystal's structure and ground state.", "Another structure of this formula, one from Alexandria in space group I-42d, lies 30 meV per atom below the crystal.", "At its size, the gap in r²SCAN is typically 20 to 40% too narrow, by our tests, and can be under half the real one."]}, "run_times": {"this_property": ["r²SCAN DFPT Γ-point phonons, permittivity and Born charges with their ground state (4 atoms, 256 k-points, 864-point k-mesh for the density and further k-points of its own for the field's response): 25 s on 16 vCPUs (AMD EPYC)."]}}